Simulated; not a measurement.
{"formula": "Y2MgZn", "space_group": "P4/mmm", "property": "electric field gradients and quadrupole couplings", "method": {"name": "r²SCAN", "program": "dft", "known_error": "In our tests on 74 crystals, none a known magnet or with a U, 83 quadrupole couplings lay typically 10% from the measured ones, but small ones can be far off, and in four salts with nearly degenerate d orbitals Fe's Mössbauer splittings were mostly 1.6 to 3 times too large."}, "notes": ["The gradients are for atoms at rest. Vzz is the tensor's principal value of largest size. A coupling is the size of eQVzz/h, for the isotope's tabulated quadrupole moment Q (Stone, IAEA, INDC(NDS)-0833, 2021).", "The gradients are those of the magnetic state, whose order, uneven filling of the orbitals or slight distortion can give a site a gradient or an asymmetry that the structure's symmetry forbids. Where it makes a site's atoms differ, the largest is given. An NQR line leaves out the hyperfine field of that order, which would split it."], "caution": "Some of these results are doubtful; see the notes after them.", "structure": {"cell": {"a": 3.616, "c": 7.698}, "sites": [["Y", "2g", 0, 0, 0.2761], ["Mg", "1c", 0.5, 0.5, 0], ["Zn", "1d", 0.5, 0.5, 0.5]], "relaxed_in": "r²SCAN", "starting_structure": "a calculated one from the Alexandria database"}, "values": {"sites": {"Y": {"Vzz_1e21_V_per_m2": -0.02}, "Mg": {"Vzz_1e21_V_per_m2": -0.14, "asymmetry": 0.0, "isotope": "25Mg", "quadrupole_coupling_size_MHz": 0.674, "highest_NQR_line_MHz": 0.202}, "Zn": {"Vzz_1e21_V_per_m2": -0.34, "asymmetry": 0.0, "Vzz_axis": "along c", "isotope": "67Zn", "quadrupole_coupling_size_MHz": 1.0, "highest_NQR_line_MHz": 0.3}}}, "ground_state": {"method": "r²SCAN", "program": "dft", "energy_above_hull_meV_per_atom": 5, "magnetic_order": "ferromagnetic", "kind_of_order_is_decided_in_this_method": false}, "notes_on_the_results": {"notes": ["At Y and Mg, a coarser mesh of k-points may change the gradient by up to a quarter, or by 0.04 × 10²¹ V/m² where it is small.", "At Y the asymmetry comes out as 0.00. Only Vzz is given as a value, and it shows only that the gradient is near zero, since in a metal so small a one may be mostly the k-mesh's noise.", "The remaining notes are on the crystal's structure and ground state.", "The magnetic order is undecided, since a rougher run with opposed spins, which are slight within the atomic spheres, ended near or below parallel spins and wasn't followed up. DFT often gives a metal weak moments that the real one lacks, so this one's may not be real."]}, "run_times": {"this_property": ["r²SCAN single point with electric field gradients, 2 runs (4 atoms, spin-polarised): 39 s (4,046 k-points) and 81 s (9,680 k-points) on 16 vCPUs (AMD EPYC)."]}}